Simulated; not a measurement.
{"formula": "KMgInBr6", "space_group": "P-31c", "property": "effective masses", "method": {"name": "r²SCAN+rVV10 without spin–orbit coupling or phonons, as the bare bands' conductivity masses, averaged over each edge's carriers at 300 K", "program": "The DFT code and BoltzTraP2 26.3.1", "known_error": "We have no test on bands as narrow as its holes', whose masses depend strongly on the functional, and whose real carriers often hop as small polarons, while in our tests the electrons' masses of 12 semiconductors were 8% off HSE06's."}, "notes": ["A carrier's mass is the harmonic mean over directions.", "The distance to the next band is the least at one k-point, among the states within 0.1 eV of the edge.", "Spin–orbit coupling on its heavy atoms can change the masses markedly.", "The remaining notes are on the crystal's structure and ground state.", "The gap of a halide in r²SCAN+rVV10 is typically 25 to 35% too narrow, by our tests."], "caution": "Some of these results are doubtful; see the notes after them.", "values": {"electron_mass_mₑ": 0.85, "electron_masses_by_direction_mₑ": {"in the ab plane": 0.73, "along c": 1.3}, "electron_density_of_states_mass_mₑ": 0.77, "effective_density_of_conduction_states_at_300_K_per_cm3": 1.7e+19, "conduction_bottom_at": "Γ", "distance_to_the_next_conduction_band_eV": 0.09, "hole_mass_mₑ": 4.2, "hole_masses_by_direction_mₑ": {"in the ab plane": 3.9, "along c": 4.8}, "hole_density_of_states_mass_mₑ": 11, "effective_density_of_valence_states_at_300_K_per_cm3": 9.4e+20, "valence_top_at": "M", "distance_to_the_next_valence_band_eV": 0.0}, "structure": {"cell": {"a": 6.906, "c": 14.037}, "sites": [["K", "2b", 0, 0, 0], ["Mg", "2c", "1/3", "2/3", 0.25], ["In", "2d", "2/3", "1/3", 0.25], ["Br", "12i", 0.0018, 0.3698, 0.1399]], "relaxed_in": "r²SCAN+rVV10", "starting_structure": "a calculated one from the Alexandria database"}, "ground_state": {"method": "r²SCAN+rVV10", "program": "dft", "energy_above_hull_meV_per_atom": 15, "magnetic_order": "none"}, "notes_on_the_results": {"notes": ["HSE06 puts the valence top at Γ, so the holes' masses may differ from these.", "With spin–orbit coupling the valence top is at Γ, so the holes' masses may differ from these."]}, "run_times": {"this_property": ["r²SCAN+rVV10 single point with band energies, 6 runs (18 atoms, 32 k-points): from 7 s (bands at 20 k-points) to 53 s (bands at 320 k-points) on 16 vCPUs (Intel Xeon), summing to 3.2 min.", "BoltzTraP2, band interpolation and Boltzmann transport (18 atoms, 14 bands, 369 irreducible k-points): 16 s on 4 vCPUs (AMD EPYC).", "Together these used 52 vCPU-minutes."]}}